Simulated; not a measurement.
{"formula": "C6H13NO4", "space_group": "P2/c", "property": "spin–orbit splittings at the band edges", "method": {"name": "r²SCAN with spin–orbit coupling", "program": "dft", "known_error": "In our tests on 11 semiconductors with no atom heavier than tellurium, r²SCAN's split-off energies were typically 5% under the measured ones (in Carrier and Wei, arXiv:cond-mat/0403409), while its gaps are usually too narrow, and its spin splittings have had only one test against measurement (Sakano et al., arXiv:1205.3005)."}, "notes": ["The bands, and so the gap, were made self-consistent with spin–orbit coupling, with no atom moved.", "The crystal has an inversion, which with time reversal keeps every level twofold, so no band's spins are split.", "Coordinates of k are in the reciprocal axes of the conventional cell.", "The remaining notes are on the crystal's structure and ground state.", "The gap in r²SCAN+rVV10 is typically 20 to 30% too narrow, by our tests."], "caution": "The crystal's structure or ground state is in some doubt; see the notes after the results.", "structure": {"cell": {"a": 6.652, "b": 5.51, "c": 13.325, "beta": 117.97}, "sites": [["C", "4g", 0.0437, 0.3735, 0.0265], ["C", "4g", 0.3398, 0.2517, 0.8842], ["C", "4g", 0.3972, 0.0995, 0.8069], ["H", "2a", 0, 0, 0], ["H", "4g", 0.2211, 0.398, 0.838], ["H", "4g", 0.2605, 0.137, 0.9225], ["H", "4g", 0.2481, 0.0124, 0.7393], ["H", "4g", 0.3765, 0.3635, 0.6908], ["H", "4g", 0.4934, 0.3311, 0.9524], ["H", "4g", 0.4791, -0.0414, 0.6463], ["O", "4g", 0.0813, 0.1977, 0.5336], ["O", "4g", 0.2187, 0.3565, 0.1178], ["N", "2f", 0.5, 0.7494, 0.25]], "relaxed_in": "r²SCAN+rVV10", "starting_structure": "a measured one from the Crystallography Open Database"}, "values": {"r²SCAN_gap_without_the_coupling_eV": 3.64, "r²SCAN_gap_with_the_coupling_eV": 3.64, "valence_top_at": "zone-boundary point k = (0.5, 0.5, 0)", "conduction_bottom_at": "zone-boundary point k = (0.5, 0, 0)", "valence_spin_splitting_meV": 0, "valence_spin_splitting_coefficient_α_eV_Å": 0, "conduction_spin_splitting_meV": 0, "conduction_spin_splitting_coefficient_α_eV_Å": 0}, "ground_state": {"method": "r²SCAN+rVV10", "program": "dft", "energy_above_hull_meV_per_atom": 110, "magnetic_order": "none"}, "notes_on_the_results": {"notes": ["Without the coupling, neither edge is a threefold level that lies clear of the other bands, so no split-off energy is given.", "The remaining notes are on the crystal's structure and ground state.", "Its volume ends 8% smaller than in the measured structure from which it began. The calculation leaves out thermal and zero-point expansion.", "Learned potentials relaxed some other structures of this formula and put them higher, and DFT didn't calculate them, so one may still be lower."]}, "run_times": {"this_property": ["r²SCAN single point (48 atoms, 24 k-points): 13 s on 4 vCPUs (AMD EPYC).", "r²SCAN single point (48 atoms, 100 k-points): 11 s on 16 vCPUs (AMD EPYC).", "r²SCAN single point with band energies, 2 runs (48 atoms, 24 k-points): 10 s (bands at 43 k-points) and 11 s (bands at 56 k-points) on 16 vCPUs (AMD EPYC).", "r²SCAN+SOC single point with band energies (48 atoms, 24 k-points, with a search for the band edges over many further k-points): 23 s on 16 vCPUs (AMD EPYC).", "Together these used 16 vCPU-minutes."]}}